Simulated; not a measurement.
{"fragment": "SiH3", "formula": "SiH3", "covered_by": "Ta*, 27 in the cell, or 17.7 a nm²", "face": "TaSi₂(10-12)", "about": "Part of a network of reactions for the thermal atomic layer deposition of TaSi2 on itself. The slab was cut from the crystal at rev-vdW-DF2's lattice (a = 4.800, c = 6.586 Å), and is 7.6 Å thick, with its lowest 52% of atoms held and Si outermost. In rev-vdW-DF2 it had the lowest surface energy of 24 endings of 6 low-index faces that aren't polar, each in its smallest cell, at chemical potentials midway between those of the film's equilibria with its two neighbouring solids. In rev-vdW-DF2's tests of this slab with Cl, CO and an adatom, a finer k-mesh than the energies' moved an energy of adsorption by up to 0.009 eV (0.6%), a wider cell (where the site was the same) by 0.01 eV (0.7%), and more held layers by 0.06 eV (3.8%), where the percentages are of those energies' mean size.", "method": "Plane-wave PAW DFT in our DFT code. rev-vdW-DF2 made the structures and vibrations, from starts that learned potentials proposed, and r²SCAN+rVV10, optB88-vdW and RPBE are single points on those structures. optB88-vdW is close kin to rev-vdW-DF2, so their agreement shows little. RPBE has no dispersion, so it binds large fragments too weakly, to the slab and to each other. A star marks what is adsorbed. Energies are electronic, with no zero-point energy unless they say so. PET-MAD ran with D3 dispersion. The slab is Ta27Si60, with its lowest 45 atoms held, in a cell of 1.53 nm² by 27.5 Å, with a dipole correction. Its k-mesh is 2×2 shifted for structures and 3×3 shifted for energies, which are extrapolated from a Gaussian smearing of 0.2 eV. Each energy had a search for lower electronic states. rev-vdW-DF2's also tested for a magnet, and the other methods have spin only where it found one. In a bond or a structure the slab's atoms are marked (s) and the layer's (l), and z is from the slab's highest atom under the layer alone. Atoms count as bonded within 1.22 times the sum of their covalent radii plus 0.1 Å, and hollows of different stacking aren't told apart. Wavenumbers are with the slab held still, so by the reduced mass the stretch of a bond to one of its atoms is too low, by up to about half where that atom is much the lighter. The layer is held still too, so the stretch of a heavy atom's bond to one of its light atoms can be several times too low. The layer serves as the surface. Its atoms stay near their places in the lowest arrangement found in which all touch the slab, and none of the slab's moves by over about 1.8 Å. Each energy is taken against that layer alone. Whatever the equation names is added to the whole layer. Whether such a layer would form, or last at a process's temperature, isn't tested here.", "the_layer_alone_in_rev-vdW-DF2": {"copies_by_their_bonds": {"Ta to 1 Si": 9, "Ta to 3 Si and 1 Ta": 4, "Ta to 3 Si and 2 Ta": 3, "Ta to 2 Si and 1 Ta": 3, "Ta to 4 Si and 3 Ta": 3, "Ta to 5 Si and 2 Ta": 3, "Ta to 2 Si": 2}, "contacts_of_bonding_length_between_copies": {"Ta–Ta": 88}, "it_rebuilds_the_face": "It moves atoms of the slab by up to about 1.7 Å."}, "known_errors": ["Against 9 binding energies of H, O and small molecules on Ru, Rh and Ir, derived from measurements, the mean absolute error was 0.33 eV (29% of the mean size) in rev-vdW-DF2, 0.49 (43%) in r²SCAN+rVV10, 0.33 (29%) in optB88-vdW and 0.29 (25%) in RPBE. In rev-vdW-DF2, all of them were too strong. RPBE's error is mostly that of NH₃ and two alkanes, which it binds too weakly or not at all. In rev-vdW-DF2, 7 differences between them of over 0.2 eV (0.61 on average) were 25% off, and 100% had the right sign. So rev-vdW-DF2 missed our pass mark (0.2 eV and 25%, with differences under 50% off and 85% right in sign). Trends between faces are barely tested. No measured case had a halogen, a precursor or a large ligand, or was on Mo or a compound.", "That check is of clean faces. Among spectators only two values were checked, water's binding among O on Ru and CO's barrier to burning among O on Rh (with 0.44 of a layer, against the measured 0.5), and the mean absolute error was 0.18 eV (20% of the mean size) in rev-vdW-DF2, 0.33 (37%) in r²SCAN+rVV10, 0.18 (21%) in optB88-vdW and 0.27 (30%) in RPBE. These are too few for a pass.", "A lower arrangement may exist. A fragment that is no step's reactant has seldom had such a start.", "Of 161 random states and tops on covered faces, a search twice as long from another seed found one lower by over 0.1 eV for 29 (18%), by 1.12 eV at most, and only a higher one for 25. It found one for 1 of the 2 that had none.", "In 14 random cases with no spin in the narrower cells, VASP's r²SCAN+rVV10 gave the saddles' heights over their two ends within 0.008 eV of this program's on average (1.0% of their mean size), and 0.04 eV at worst."], "search": "The learned potential PET-MAD relaxed 32 starts, and then 16 changes to the lowest. Another learned potential relaxed the lowest again, with more starts. DFT relaxed 5 of the proposed structures.", "reaction": "SiH4(g) → SiH3* + 0.5 H2(g)", "its_energy_eV": {"covered": {"r²SCAN+rVV10": -2.83, "optB88-vdW": -2.45, "RPBE": -2.04, "signs": "agree"}, "clean": {"rev-vdW-DF2": -0.89, "r²SCAN+rVV10": -0.98, "optB88-vdW": -0.83, "RPBE": -0.37}}, "rise_from_the_clean_face_eV": {"rev-vdW-DF2": -1.65, "r²SCAN+rVV10": -1.85, "optB88-vdW": -1.63, "RPBE": -1.67, "range": "0.22 eV, 13% of their mean size (0.22 eV without RPBE)", "signs": "agree"}, "in_rev-vdW-DF2": {"bonded": "Si to 3 Ta; H to 1 Ta (×2)", "bonded_on_the_clean_face": "Si to 1 Si and 1 Ta; H to 1 Ta", "bonds_to_the_slab_Å": {"Si1–Ta(l)": [2.56, 2.72, 2.75], "H2–Ta(l)": [1.96], "H3–Ta(l)": [1.98]}, "own_bonds_Å": {"Si1–H2": 1.67, "Si1–H3": 1.66, "Si1–H4": 1.5}, "bader_charge_e": -0.77, "bader_charges_e": {"Si1": 1.13, "H2": -0.63, "H3": -0.64, "H4": -0.64}, "work_function_eV": {"the_layer_alone": 4.36, "with_it": 4.42}, "wavenumbers_cm-1": "149 224 303 431 509 632 663 1248 1287 1289 1344 2113", "structure_Å": "Si1 0.00 0.00 3.37; H2 1.56 -0.58 3.29; H3 0.49 1.57 3.59; H4 -0.18 -0.35 4.81; Ta(l) 1.50 -1.16 1.42; Ta(l) -1.38 -0.38 1.24; Ta(l) -0.60 2.39 2.15"}, "doubts": ["Some of these results are doubtful; see the notes after them."], "notes_on_the_results": {"doubts": ["In rev-vdW-DF2 1 of 5 starts of SiH3* didn't stay as they were. The lowest of those became 3 H* + Si*, 2.56 eV below the given state, which may be short-lived."]}, "run_times": ["a search for a fragment's layers with the learned potential PET-MAD (117 atoms): 2,686 s on 16 vCPUs (AMD EPYC).", "anneals by molecular dynamics, and relaxations with a learned potential, and not DFT (114 atoms): 105 s on one shared H100.", "relaxations with a learned potential, and not DFT, 2 runs (114 to 118 atoms): 2 to 14 s each on one shared H100.", "rev-vdW-DF2 relaxation of a slab in our DFT code, 10 runs (114 to 118 atoms): 230 to 1,273 s each on 16 vCPUs (AMD EPYC, Intel Xeon).", "rev-vdW-DF2 single point on a slab in our DFT code, with a search for lower electronic states, 2 runs (114 atoms): 65 to 702 s each on 16 vCPUs (AMD EPYC).", "a search for a fragment's poses with the learned potential PET-MAD (118 atoms): 385 s on 16 vCPUs (AMD EPYC).", "a run of our DFT code that needed more memory, 2 runs (114 to 118 atoms): 266 to 572 s each on 16 vCPUs (AMD EPYC, Intel Xeon).", "rev-vdW-DF2 single point on a slab in our DFT code, with a search for lower electronic states, 2 runs (114 to 118 atoms): 350 to 439 s each on 32 vCPUs (AMD EPYC, Intel Xeon).", "r²SCAN+rVV10 single point on a slab in our DFT code, with a search for lower electronic states, 2 runs (114 to 118 atoms): 786 to 929 s each on 16 vCPUs (AMD EPYC, Intel Xeon).", "optB88-vdW single point on a slab in our DFT code, with a search for lower electronic states, 2 runs (114 to 118 atoms): 290 to 466 s each on 16 vCPUs (Intel Xeon).", "RPBE single point on a slab in our DFT code, with a search for lower electronic states, 2 runs (114 to 118 atoms): 189 to 390 s each on 16 vCPUs (AMD EPYC, Intel Xeon).", "rev-vdW-DF2 force constants of an adsorbate by finite differences in our DFT code (118 atoms): 1,113 s on 16 vCPUs (Intel Xeon)."]}